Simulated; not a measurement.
{"formula": "BaAl3Ge3", "space_group": "Pm-3n", "property": "relaxed structure and formation energy", "method": {"name": "r²SCAN", "program": "dft", "known_error": "On alloys and other crystals with few anions or none in our tests, it missed measured formation enthalpies by 0.05 eV per atom and volumes by 1.5% on average. Its competing phases and elements may have used any of our builds. Put on one zero, their energies agreed within 0.13 meV per atom in nine of ten, but about one magnetic run in fifty ended in another state."}, "notes": ["A learned potential took the relaxation's first steps, and DFT finished it. No distortion of lower symmetry was looked for, except any that an order of spins or orbitals brings, so the crystal may be unstable against one.", "The hull is built from a list of measured and predicted phases of these elements, in the same method. Most of those were relaxed by a learned potential and then loosely by DFT, which in a few left the potential's cell as it was.", "The states at the Fermi level are averaged over about 0.1 eV.", "The formation energy is relative to bcc Ba, fcc Al and diamond Ge.", "Our list of phases has no other structure of this formula, so none was compared."], "values": {"formation_energy_eV_per_atom": -0.279, "energy_above_hull_meV_per_atom": 74, "cohesive_energy_eV_per_atom": 3.77, "band_gap_eV": 0.0, "states_at_fermi_level_per_eV_per_atom": 0.14, "unenhanced_sommerfeld_coefficient_mJ_per_K2_per_mol_of_atoms": 0.32, "density_g_per_cm3": 4.12, "volume_Å3_per_atom": 25.1, "magnetic_order": "none", "dimensions_of_bonding": 3, "is_polar": false, "nearest_neighbours_Å": {"Al–Ge": 2.49, "Ba–Al": 3.94}, "neighbours": {"Ba": "12 Al at 3.94 Å and 12 Ge at 3.94 Å", "Al": "4 Ge at 2.49 Å, 2 Al at 3.53 Å and 4 Ba at 3.94 Å", "Ge": "4 Al at 2.49 Å, 2 Ge at 3.53 Å and 4 Ba at 3.94 Å"}, "lowest_mixture_of_other_formulas": [{"formula": "BaAl2Ge2", "space_group": "Pnma", "share_of_atoms": 0.714, "formation_energy_eV_per_atom": -0.495, "structure_is_from": "the Materials Project"}, {"formula": "Al", "share_of_atoms": 0.143}, {"formula": "Ge", "share_of_atoms": 0.143}], "energy_above_that_mixture_meV_per_atom": 74}, "structure": {"cell": {"a": 7.057}, "sites": [["Ba", "2a", 0, 0, 0], ["Al", "6c", 0.25, 0, 0.5], ["Ge", "6d", 0.25, 0.5, 0]], "relaxed_in": "r²SCAN", "before_relaxation": {"source": "a calculated one from the Alexandria database", "space_group": "Pm-3n", "cell": {"a": 7.12}, "sites": [["Ba", "2a", 0, 0, 0], ["Al", "6c", 0.25, 0, 0.5], ["Ge", "6d", 0.25, 0.5, 0]]}}, "notes_on_the_results": {"notes": ["No moments survive from a start with parallel spins."]}, "run_times": {"relaxation_and_ground_state": ["The learned potential PET-MAD, first guess at the structure, which DFT may not use (14 atoms): 12 s on 4 vCPUs (Intel Xeon).", "r²SCAN single point, 3 runs (14 atoms): from 4 s (5×5×5 k-mesh, light settings) to 22 s (32 k-points, spin-polarised) on 4 vCPUs, summing to 32 s.", "r²SCAN relaxation, 2 runs (14 atoms, 4 steps): 5 s (108 k-points) and 9 s (256 k-points) on 16 vCPUs.", "r²SCAN single point with band energies (14 atoms, 128 k-points, bands at 48 k-points): 8 s on 16 vCPUs (AMD EPYC).", "Together these used 8.8 vCPU-minutes."]}}